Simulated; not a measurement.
{"formula": "MgZr4Zn", "space_group": "P4/mmm", "property": "orbital make-up of the electronic states", "method": {"name": "r²SCAN, with Löwdin's projections of the states", "program": "our DFT code", "known_error": "In our tests on 61 crystals, our DFT code and VASP agreed within 0.05 eV on a centre and 1 point on a share nine times in ten, but another choice of orbitals often changes a share by 10 to 60% of itself, and typically moves a centre by 0.1 eV, or by 0.3 for an early metal's d and 0.7 for a metal's p."}, "notes": ["Our DFT code projects the states on free atoms' orbitals, made orthogonal by Löwdin's method, and our own script averages over energy, so counts and shares are approximate.", "A shell's centre is the mean energy of the middle 80% of its filled states, over all its element's atoms, and its marks are the means around their 10% and 90% points. Its count includes its share of the bonds, so a formally empty shell has one too.", "In our tests against measurement (in arXiv:1505.05245 and arXiv:2007.11150), r²SCAN put the d states of Zn and Cd 1.6 to 3.2 eV too high.", "Energies are from the Fermi level, and states are counted down to −17 eV. A shell may have gaps between its marks, so its centre is a mean and needn't be a level. Weight in a distant band can pull a mark far out, and the centre too.", "Densities of states are of both spins, and are converged to about 5%, except beside narrow peaks and in dips. Those at the Fermi level are averaged over about 0.1 eV, so beside a steep edge they take in its tail.", "The rest of the states lies in shells that aren't named, such as most elements' outer s, or in no orbital, as between the atoms. Most metals' empty p shells aren't projected on, so their neighbours' counts and shares take in part of that weight."], "structure": {"cell": {"a": 3.213, "c": 12.7}, "sites": [["Mg", "1a", 0, 0, 0], ["Zr", "2g", 0, 0, 0.3586], ["Zr", "2h", 0.5, 0.5, 0.1866], ["Zn", "1d", 0.5, 0.5, 0.5]], "relaxed_in": "r²SCAN", "starting_structure": "a calculated one from the Alexandria database"}, "values": {"filled_shells": {"Zr 4d": {"electrons_per_atom": 3.2, "centre_eV": -1.5, "lower_mark_eV": -3.2, "upper_mark_eV": -0.4}, "Zn 3d": {"electrons_per_atom": 9.9, "centre_eV": -7.35, "lower_mark_eV": -7.5, "upper_mark_eV": -7.2}}, "states_at_the_fermi_level_per_eV_per_atom": 0.98, "mean_states_per_eV_per_atom_in_ranges_from_the_fermi_level": {"−1.5 to 0 eV": 0.94, "−0.3 to 0 eV": 0.82, "0 to 0.3 eV": 0.84, "0 to 1.5 eV": 0.99}, "shares_at_the_fermi_level_percent": {"Zr 4d": 75, "the rest": 24}, "states_at_the_fermi_level_per_eV_per_atom_of_its_element": {"Zr 4d": 1.11, "Zn 3d": 0.023}}, "ground_state": {"method": "r²SCAN", "program": "our DFT code", "energy_above_hull_meV_per_atom": 24, "magnetic_order": "none"}, "notes_on_the_results": {"notes": ["Within 1.5 eV of the Fermi level the density of states, per eV and atom and averaged over about 0.1 eV, is highest (1.69) at the upper end of that range. Within 1.5 eV of the Fermi level it is lowest (0.63) at −0.30 eV."]}, "run_times": {"this_property": ["Our DFT code, r²SCAN single point with density of states (6 atoms, 363 k-points, 2,400-point k-mesh for the density of states): 31 s on 4 vCPUs (AMD EPYC)."]}}